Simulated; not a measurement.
{"material": "Ge₀.₉₃₇₅Sn₀.₀₆₂₅/Si₀.₈₇₅Sn₀.₁₂₅ on Ge(001)", "family": "junctions of silicon, germanium and tin", "design": {"substrate": "Ge", "face": "001", "first": "Ge0.9375Sn0.0625", "second": "Si0.875Sn0.125"}, "junction": "Ge₀.₉₃₇₅Sn₀.₀₆₂₅/Si₀.₈₇₅Sn₀.₁₂₅ on Ge(001)", "substrate": "Ge", "face": "001", "method": "VASP 6.6.1, with our DFT code for larger cells. Each layer is strained to the substrate's lattice and relaxed in r²SCAN+rVV10. Its band edges are HSE06's, plus the shift that spin–orbit coupling gives the valence edge in r²SCAN. A superlattice of the two, relaxed in r²SCAN, lines them up. An alloy's conduction edge is the centre of its lowest unfolded valley. An alloy's valence edge comes from the centre of its cell's three top levels, split again by the standard three-band formula, with its parents' calculated splitting under this strain and the cell's own strength of spin–orbit coupling. For both layers, our DFT code then relaxed the small cell and several random ones of 256 atoms in r²SCAN+rVV10, under the same strain, and calculated their levels in HSE06. The random cells' mean edges take the place of the small cell's. They are lined up with that cell by the mean potential at their atoms. The two programs' energies are matched at the small cell's highest filled and lowest empty levels, and our DFT code's unfolded weights are scaled to match VASP's in the small cell. The superlattice, the spin–orbit shift and the structures that are shown are the small cell's. In each random cell, the top levels that the strain leaves within 0.1 eV of the highest are averaged and split again, and a valley's centre leaves out levels over 1 eV above its median.", "check_against_measurements": {"summary": "Against 19 measured junctions on (001), the barrier for holes missed by 0.10 eV on average, which passed narrowly. Most were measured by only one laboratory each, 17 have pure silicon as one side, and only three differ in tin, by up to 10%. The four barriers for electrons all join silicon to alloys with at most 35% germanium, so those in germanium-rich or tin alloys are unchecked, as are junctions of germanium with its tin alloys, the (110) face and the gaps.", "properties": {"barrier for holes": {"bar": "met", "least_change_taken_as_resolved": "0.2 eV"}, "barrier for electrons": {"bar": "missed, with only four measured junctions against the six needed, though those were 0.05 eV off on average", "least_change_taken_as_resolved": "0.2 eV"}}}, "limits": "The atoms are at rest and the interfaces abrupt. Each layer is taken as coherent and uniform, whether or not it could be grown so. This method's gaps are mostly too small, by up to about 0.3 eV in cubic III–V compounds, 0.5 in cubic II–VI ones and 0.9 in ZnO, so it can close a narrow gap that is really open. The random cells' standard errors are only from the scatter between them, and their edges aren't known to have converged with their size. A widely spread valley's centre is only a rough stand-in for a band edge, since real states lie below it. It depends a little on how the two programs' energies are matched, and on how far up its levels are counted. Alloys of very unlike anions can have partly localised states above their valence edge. The check against measurements was made without the larger cells, so it doesn't test that step.", "definition": "A barrier is the step in energy that a carrier meets in passing from the first layer into the second, as the mean of the superlattice's two interfaces. For electrons it is the second layer's conduction edge less the first's, and for holes the first layer's valence edge less the second's.", "barriers_eV": {"HSE06": {"electrons": -0.442, "holes": 0.504}, "HSE06 with spin–orbit coupling": {"electrons": -0.442, "holes": 0.584}}, "alignment_as_calculated": "of type II, with electrons in the second layer and holes in the first, whose edges lie 0.15 eV apart (within the method's error of touching)", "first_layer": {"material": "Ge0.9375Sn0.0625", "cell": "one special quasirandom structure of 32 atoms, and 4 random cells of 256 for its edges", "unstrained_a_by_Vegards_law_A": 5.705, "mean_strain_in_plane_percent": -0.96, "strain_along_growth_axis_percent": 0.88, "mean_tensile_stress_in_plane_GPa": -1.5, "mean_bond_lengths_A": {"Ge–Ge": 2.447, "Ge–Sn": 2.57}, "band_gap_eV": {"HSE06": 0.698, "HSE06 with spin–orbit coupling": 0.591}, "standard_errors_of_the_random_cells_mean_eV": {"valence_edge": 0.002, "conduction_edge": 0.001, "gap": 0.003}, "HSE06_valleys_above_conduction_edge_eV": {"L": [0.0, 0.0, 0.0, 0.0], "Γ": [0.02], "Δ": [0.19, 0.19, 0.37], "X": [0.38, 0.38, 0.54]}, "splitting_of_top_two_valence_bands_from_its_parents_under_this_strain_eV": 0.082, "small_cells_own_highest_level_above_the_valence_edge_eV": 0.022, "structure_before_relaxing": {"cell_A": [[7.99, 0.0, 0.0], [0.0, 7.99, 0.0], [0.0, 0.0, 11.514]], "symbols": ["Ge", "Ge", "Ge", "Ge", "Ge", "Ge", "Ge", "Ge", "Ge", "Ge", "Ge", "Ge", "Ge", "Ge", "Ge", "Ge", "Ge", "Ge", "Ge", "Ge", "Ge", "Sn", "Ge", "Ge", "Ge", "Ge", "Ge", "Ge", "Ge", "Ge", "Ge", "Sn"], "positions_A": [[0.0, 0.0, 0.72], [1.998, 0.0, 2.159], [1.998, 1.998, 3.598], [0.0, 1.998, 5.038], [0.0, 0.0, 6.477], [1.998, 0.0, 7.916], [1.998, 1.998, 9.355], [0.0, 1.998, 10.795], [0.0, 3.995, 0.72], [1.998, 3.995, 2.159], [1.998, 5.993, 3.598], [0.0, 5.993, 5.038], [0.0, 3.995, 6.477], [1.998, 3.995, 7.916], [1.998, 5.993, 9.355], [0.0, 5.993, 10.795], [3.995, 0.0, 0.72], [5.993, 0.0, 2.159], [5.993, 1.998, 3.598], [3.995, 1.998, 5.038], [3.995, 0.0, 6.477], [5.993, 0.0, 7.916], [5.993, 1.998, 9.355], [3.995, 1.998, 10.795], [3.995, 3.995, 0.72], [5.993, 3.995, 2.159], [5.993, 5.993, 3.598], [3.995, 5.993, 5.038], [3.995, 3.995, 6.477], [5.993, 3.995, 7.916], [5.993, 5.993, 9.355], [3.995, 5.993, 10.795]]}, "structure_after_relaxing": {"cell_A": [[7.99, 0.0, 0.0], [0.0, 7.99, 0.0], [0.0, 0.0, 11.511]], "symbols": ["Ge", "Ge", "Ge", "Ge", "Ge", "Ge", "Ge", "Ge", "Ge", "Ge", "Ge", "Ge", "Ge", "Ge", "Ge", "Ge", "Ge", "Ge", "Ge", "Ge", "Ge", "Sn", "Ge", "Ge", "Ge", "Ge", "Ge", "Ge", "Ge", "Ge", "Ge", "Sn"], "positions_A": [[0.002, 0.001, 0.717], [1.983, 0.017, 2.181], [1.981, 2.015, 3.597], [0.015, 2.013, 5.012], [0.079, 0.014, 6.373], [1.977, 0.02, 7.878], [1.995, 2.0, 9.352], [0.015, 2.014, 10.815], [0.02, 3.995, 0.738], [1.982, 3.98, 2.182], [1.997, 5.977, 3.576], [0.015, 5.974, 5.012], [0.0, 3.975, 6.456], [1.981, 3.98, 7.89], [1.915, 5.997, 9.266], [0.024, 5.976, 10.805], [3.996, 0.086, 0.798], [6.01, 0.017, 2.181], [6.009, 1.998, 3.618], [3.978, 2.013, 5.013], [3.909, -0.001, 6.396], [6.004, 0.015, 7.895], [5.988, 2.08, 9.439], [3.975, 2.018, 10.827], [3.981, 3.916, 0.821], [6.011, 3.98, 2.182], [5.992, 5.993, 3.597], [3.978, 5.976, 5.013], [3.995, 3.993, 6.477], [6.009, 3.971, 7.9], [6.085, 5.9, 9.352], [3.98, 5.982, 10.81]]}}, "second_layer": {"material": "Si0.875Sn0.125", "cell": "one special quasirandom structure of 32 atoms, and 4 random cells of 256 for its edges", "unstrained_a_by_Vegards_law_A": 5.569, "mean_strain_in_plane_percent": 1.45, "strain_along_growth_axis_percent": -1.25, "mean_tensile_stress_in_plane_GPa": 2.4, "mean_bond_lengths_A": {"Si–Si": 2.387, "Si–Sn": 2.549, "Sn–Sn": 2.704}, "band_gap_eV": {"HSE06": 0.76, "HSE06 with spin–orbit coupling": 0.733}, "standard_errors_of_the_random_cells_mean_eV": {"valence_edge": 0.008, "conduction_edge": 0.003, "gap": 0.007}, "HSE06_valleys_above_conduction_edge_eV": {"Δ": [0.23, 0.23, 0.0], "X": [0.34, 0.34, 0.15], "L": [0.81, 0.81, 0.81, 0.81], "Γ": [1.9]}, "splitting_of_top_two_valence_bands_from_its_parents_under_this_strain_eV": 0.15, "small_cells_own_highest_level_above_the_valence_edge_eV": 0.033, "structure_before_relaxing": {"cell_A": [[7.99, 0.0, 0.0], [0.0, 7.99, 0.0], [0.0, 0.0, 10.988]], "symbols": ["Si", "Si", "Si", "Si", "Si", "Si", "Si", "Si", "Si", "Si", "Si", "Si", "Si", "Si", "Si", "Si", "Si", "Si", "Si", "Sn", "Si", "Sn", "Si", "Sn", "Si", "Si", "Si", "Si", "Si", "Si", "Sn", "Si"], "positions_A": [[0.0, 0.0, 0.687], [1.998, 0.0, 2.06], [1.998, 1.998, 3.434], [0.0, 1.998, 4.807], [0.0, 0.0, 6.181], [1.998, 0.0, 7.554], [1.998, 1.998, 8.928], [0.0, 1.998, 10.301], [0.0, 3.995, 0.687], [1.998, 3.995, 2.06], [1.998, 5.993, 3.434], [0.0, 5.993, 4.807], [0.0, 3.995, 6.181], [1.998, 3.995, 7.554], [1.998, 5.993, 8.928], [0.0, 5.993, 10.301], [3.995, 0.0, 0.687], [5.993, 0.0, 2.06], [5.993, 1.998, 3.434], [3.995, 1.998, 4.807], [3.995, 0.0, 6.181], [5.993, 0.0, 7.554], [5.993, 1.998, 8.928], [3.995, 1.998, 10.301], [3.995, 3.995, 0.687], [5.993, 3.995, 2.06], [5.993, 5.993, 3.434], [3.995, 5.993, 4.807], [3.995, 3.995, 6.181], [5.993, 3.995, 7.554], [5.993, 5.993, 8.928], [3.995, 5.993, 10.301]]}, "structure_after_relaxing": {"cell_A": [[7.99, 0.0, 0.0], [0.0, 7.99, 0.0], [0.0, 0.0, 10.999]], "symbols": ["Si", "Si", "Si", "Si", "Si", "Si", "Si", "Si", "Si", "Si", "Si", "Si", "Si", "Si", "Si", "Si", "Si", "Si", "Si", "Sn", "Si", "Sn", "Si", "Sn", "Si", "Si", "Si", "Si", "Si", "Si", "Sn", "Si"], "positions_A": [[0.022, -0.0, 0.688], [1.962, -0.016, 2.089], [1.883, 2.011, 3.317], [0.04, 2.011, 4.75], [0.131, -0.009, 6.032], [1.947, -0.039, 7.556], [1.886, 1.997, 8.835], [0.029, 2.025, 10.323], [0.043, 4.007, 0.712], [1.963, 4.008, 2.09], [1.976, 5.968, 3.437], [0.022, 5.975, 4.778], [0.025, 4.002, 6.128], [1.963, 4.027, 7.563], [1.967, 5.988, 8.972], [0.131, 5.984, 10.435], [3.975, -0.088, 0.812], [6.03, -0.037, 2.063], [6.11, 1.994, 3.343], [3.962, 2.007, 4.761], [3.849, -0.114, 6.164], [6.025, 0.069, 7.463], [6.119, 2.125, 8.925], [3.981, 2.018, 10.327], [3.96, 4.089, 0.838], [6.032, 4.03, 2.067], [6.016, 5.992, 3.465], [3.972, 5.964, 4.793], [3.98, 4.085, 6.258], [6.036, 3.941, 7.464], [5.998, 5.89, 9.078], [3.849, 5.981, 10.45]]}}, "superlattice_before_relaxing": {"cell_A": [[7.99, 0.0, 0.0], [0.0, 7.99, 0.0], [0.0, 0.0, 33.764]], "symbols": ["Ge", "Ge", "Ge", "Ge", "Ge", "Ge", "Ge", "Ge", "Ge", "Ge", "Ge", "Ge", "Ge", "Ge", "Ge", "Ge", "Ge", "Ge", "Ge", "Ge", "Ge", "Sn", "Ge", "Ge", "Ge", "Ge", "Ge", "Ge", "Ge", "Ge", "Ge", "Sn", "Ge", "Ge", "Ge", "Ge", "Ge", "Ge", "Ge", "Ge", "Ge", "Ge", "Ge", "Ge", "Ge", "Ge", "Ge", "Ge", "Si", "Si", "Si", "Si", "Si", "Si", "Si", "Si", "Si", "Si", "Si", "Si", "Si", "Si", "Si", "Si", "Si", "Si", "Si", "Sn", "Si", "Sn", "Si", "Sn", "Si", "Si", "Si", "Si", "Si", "Si", "Sn", "Si", "Si", "Si", "Si", "Si", "Si", "Si", "Si", "Si", "Si", "Si", "Si", "Sn", "Si", "Si", "Si", "Si"], "positions_A": [[0.002, 0.001, 0.717], [1.983, 0.017, 2.181], [1.981, 2.015, 3.597], [0.015, 2.013, 5.012], [0.079, 0.014, 6.373], [1.977, 0.02, 7.878], [1.995, 2.0, 9.352], [0.015, 2.014, 10.815], [0.02, 3.995, 0.738], [1.982, 3.98, 2.182], [1.997, 5.977, 3.576], [0.015, 5.974, 5.012], [0.0, 3.975, 6.456], [1.981, 3.98, 7.89], [1.915, 5.997, 9.266], [0.024, 5.976, 10.805], [3.996, 0.086, 0.798], [6.01, 0.017, 2.181], [6.009, 1.998, 3.618], [3.978, 2.013, 5.013], [3.909, 7.989, 6.396], [6.004, 0.015, 7.895], [5.988, 2.08, 9.439], [3.975, 2.018, 10.827], [3.981, 3.916, 0.821], [6.011, 3.98, 2.182], [5.992, 5.993, 3.597], [3.978, 5.976, 5.013], [3.995, 3.993, 6.477], [6.009, 3.971, 7.9], [6.085, 5.9, 9.352], [3.98, 5.982, 10.81], [0.002, 0.001, 12.228], [1.983, 0.017, 13.692], [1.981, 2.015, 15.108], [0.015, 2.013, 16.523], [0.02, 3.995, 12.249], [1.982, 3.98, 13.693], [1.997, 5.977, 15.087], [0.015, 5.974, 16.523], [3.996, 0.086, 12.308], [6.01, 0.017, 13.692], [6.009, 1.998, 15.129], [3.978, 2.013, 16.524], [3.981, 3.916, 12.332], [6.011, 3.98, 13.692], [5.992, 5.993, 15.108], [3.978, 5.976, 16.524], [0.022, 7.99, 17.954], [1.962, 7.974, 19.355], [1.883, 2.011, 20.583], [0.04, 2.011, 22.016], [0.131, 7.981, 23.299], [1.947, 7.951, 24.822], [1.886, 1.997, 26.101], [0.029, 2.025, 27.589], [0.043, 4.007, 17.978], [1.963, 4.008, 19.356], [1.976, 5.968, 20.704], [0.022, 5.975, 22.044], [0.025, 4.002, 23.394], [1.963, 4.027, 24.829], [1.967, 5.988, 26.238], [0.131, 5.984, 27.702], [3.975, 7.902, 18.078], [6.03, 7.953, 19.329], [6.11, 1.994, 20.609], [3.962, 2.007, 22.027], [3.849, 7.876, 23.431], [6.025, 0.069, 24.729], [6.119, 2.125, 26.191], [3.981, 2.018, 27.593], [3.96, 4.089, 18.104], [6.032, 4.03, 19.333], [6.016, 5.992, 20.731], [3.972, 5.964, 22.06], [3.98, 4.085, 23.524], [6.036, 3.941, 24.73], [5.998, 5.89, 26.344], [3.849, 5.981, 27.716], [0.022, 7.99, 28.953], [1.962, 7.974, 30.353], [1.883, 2.011, 31.581], [0.04, 2.011, 33.015], [0.043, 4.007, 28.977], [1.963, 4.008, 30.354], [1.976, 5.968, 31.702], [0.022, 5.975, 33.043], [3.975, 7.902, 29.077], [6.03, 7.953, 30.328], [6.11, 1.994, 31.608], [3.962, 2.007, 33.026], [3.96, 4.089, 29.103], [6.032, 4.03, 30.332], [6.016, 5.992, 31.729], [3.972, 5.964, 33.058]]}, "superlattice_after_relaxing": {"cell_A": [[7.99, 0.0, 0.0], [0.0, 7.99, 0.0], [0.0, 0.0, 33.764]], "symbols": ["Ge", "Ge", "Ge", "Ge", "Ge", "Ge", "Ge", "Ge", "Ge", "Ge", "Ge", "Ge", "Ge", "Ge", "Ge", "Ge", "Ge", "Ge", "Ge", "Ge", "Ge", "Sn", "Ge", "Ge", "Ge", "Ge", "Ge", "Ge", "Ge", "Ge", "Ge", "Sn", "Ge", "Ge", "Ge", "Ge", "Ge", "Ge", "Ge", "Ge", "Ge", "Ge", "Ge", "Ge", "Ge", "Ge", "Ge", "Ge", "Si", "Si", "Si", "Si", "Si", "Si", "Si", "Si", "Si", "Si", "Si", "Si", "Si", "Si", "Si", "Si", "Si", "Si", "Si", "Sn", "Si", "Sn", "Si", "Sn", "Si", "Si", "Si", "Si", "Si", "Si", "Sn", "Si", "Si", "Si", "Si", "Si", "Si", "Si", "Si", "Si", "Si", "Si", "Si", "Sn", "Si", "Si", "Si", "Si"], "positions_A": [[-0.018, 0.005, 0.69], [1.977, -0.025, 2.149], [2.012, 2.026, 3.513], [0.02, 2.02, 4.941], [0.081, 0.042, 6.368], [1.976, 0.028, 7.887], [1.998, 2.001, 9.377], [0.021, 2.017, 10.851], [-0.023, 3.997, 0.66], [1.978, 4.022, 2.095], [1.961, 5.964, 3.578], [0.02, 5.972, 5.059], [0.002, 3.952, 6.458], [1.981, 3.972, 7.902], [1.914, 5.996, 9.28], [0.03, 5.97, 10.839], [4.007, -0.127, 0.779], [6.008, -0.029, 2.178], [5.976, 2.003, 3.562], [3.972, 2.018, 4.996], [3.904, 7.991, 6.39], [6.002, 0.023, 7.906], [5.986, 2.082, 9.472], [3.97, 2.022, 10.863], [4.013, 4.128, 0.747], [6.008, 4.028, 2.162], [6.023, 5.99, 3.635], [3.969, 5.971, 5.002], [3.991, 3.992, 6.479], [6.008, 3.962, 7.912], [6.087, 5.897, 9.374], [3.975, 5.975, 10.847], [0.008, 0.0, 12.264], [1.984, 0.021, 13.745], [1.972, 1.98, 15.226], [-0.011, 1.983, 16.665], [0.033, 3.992, 12.308], [1.982, 3.969, 13.8], [2.01, 6.003, 15.167], [-0.016, 5.998, 16.55], [3.993, 0.092, 12.345], [6.011, 0.023, 13.723], [6.024, 1.988, 15.19], [4.011, 1.984, 16.613], [3.966, 3.908, 12.391], [6.01, 3.969, 13.738], [5.983, 5.997, 15.124], [4.015, 5.998, 16.604], [-0.009, 7.937, 17.981], [1.986, 7.951, 19.293], [1.882, 2.02, 20.495], [0.062, 2.013, 21.98], [0.144, 7.973, 23.257], [1.947, 7.949, 24.802], [1.884, 1.998, 26.082], [0.036, 2.032, 27.579], [-0.016, 4.037, 17.951], [1.986, 4.023, 19.236], [2.013, 5.953, 20.647], [0.032, 5.966, 21.981], [0.035, 4.004, 23.361], [1.963, 4.028, 24.811], [1.968, 5.987, 26.223], [0.141, 5.983, 27.697], [4.011, 7.984, 18.002], [6.013, 7.961, 19.334], [6.115, 1.993, 20.61], [3.944, 2.011, 21.989], [3.845, 7.881, 23.407], [6.032, 0.07, 24.703], [6.123, 2.128, 26.178], [3.976, 2.025, 27.584], [4.017, 3.992, 17.974], [6.013, 4.011, 19.321], [5.985, 5.984, 20.707], [3.97, 5.956, 22.053], [3.978, 4.077, 23.509], [6.042, 3.94, 24.709], [5.999, 5.889, 26.337], [3.84, 5.978, 27.714], [0.029, 7.998, 28.94], [1.955, 7.991, 30.364], [1.881, 1.989, 31.668], [-0.029, 1.992, 33.04], [0.058, 4.007, 28.987], [1.956, 4.005, 30.421], [1.963, 6.01, 31.741], [-0.013, 6.006, 33.075], [3.965, 7.907, 29.07], [6.032, 7.958, 30.298], [6.105, 1.996, 31.572], [4.019, 1.99, 33.059], [3.94, 4.09, 29.118], [6.033, 4.038, 30.314], [6.025, 6.005, 31.703], [4.005, 6.007, 33.032]]}, "run_times": ["r²SCAN+rVV10 relaxation of the 32-atom cell in our DFT code, 2 runs (32 atoms): 12 to 32 s each on 16 vCPUs (Intel Xeon).", "HSE06 levels of the 32-atom cell in our DFT code, 2 runs (32 atoms): 17 to 34 s each on 16 vCPUs (AMD EPYC, Intel Xeon).", "r²SCAN+rVV10 relaxation of a random cell of 256 atoms in our DFT code, 8 runs (256 atoms): 85 to 305 s each on 32 vCPUs (AMD EPYC, Intel Xeon).", "HSE06 levels of a random cell of 256 atoms in our DFT code, 5 runs (256 atoms): 18 to 31 s each on one H100.", "HSE06 levels of a random cell of 256 atoms in our DFT code, 3 runs (256 atoms): 14 to 17 s each on one H200."]}